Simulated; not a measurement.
{"formula": "Ba3Al4O9", "space_group": "P-1", "property": "point defect", "of": {"defect": "O vacancy", "site": ["O", "2i", 0.0386, 0.7902, 0.371]}, "method": {"name": "DD-RSH-CAM supercell at one k-point, with the atoms held where r²SCAN left them after a search in PBEsol, and corrected for its size", "program": "VASP 6.6.1, with our DFT code for the band gap and the permittivities, and pydefect 0.10.1 for the correction", "known_error": "Seven anion vacancies' levels were 0.2 eV from measured ones on average."}, "notes": ["The remaining notes are on the crystal's structure and ground state.", "The gap in r²SCAN is typically 20 to 30% too narrow, by our tests."], "caution": "Some of these results are doubtful; see the notes after them.", "values": {"host_band_gap_eV": 7.47, "stable_charges": [2, 1, 0], "further_charges_may_be_stable": true, "transition_levels": [{"charges": "+2/+1", "above_valence_band_eV": 4.79, "below_conduction_band_eV": 2.68}, {"charges": "+1/0", "above_valence_band_eV": 4.98, "below_conduction_band_eV": 2.49}]}, "structure": {"cell": {"a": 6.934, "b": 8.154, "c": 9.764, "alpha": 85.05, "beta": 73.61, "gamma": 73.7}, "sites": [["Ba", "2i", 0.0485, 0.0545, 0.1945], ["Ba", "2i", 0.1764, 0.5607, 0.1523], ["Ba", "2i", 0.3032, 0.2176, 0.4627], ["Al", "2i", 0.2607, 0.7221, 0.433], ["Al", "2i", 0.3338, 0.5581, 0.7323], ["Al", "2i", 0.414, 0.1848, 0.8057], ["Al", "2i", 0.4339, 0.8225, 0.9112], ["O", "2i", 0.0386, 0.7902, 0.371], ["O", "2i", 0.2044, 0.6995, 0.6196], ["O", "2i", 0.2317, 0.382, 0.7913], ["O", "2i", 0.2809, 0.0292, 0.8796], ["O", "2i", 0.2953, 0.6813, 0.8825], ["O", "2i", 0.3101, 0.2308, 0.1939], ["O", "2i", 0.3985, 0.5183, 0.3546], ["O", "2i", 0.4162, 0.7982, 0.0947], ["O", "2i", 0.4236, 0.8656, 0.3731]], "relaxed_in": "r²SCAN", "starting_structure": "a guess, made by putting other elements into another crystal's structure, and relaxing or resizing it with learned potentials"}, "ground_state": {"method": "r²SCAN", "program": "our DFT code", "energy_above_hull_meV_per_atom": 0, "magnetic_order": "none"}, "notes_on_the_results": {"notes": ["Charges from +2 to 0 were calculated, in a supercell of 96 atoms whose images lie 12.1 Å apart. There, at one mean-value k-point, away from Γ, VASP relaxed eight defect structures with PBEsol, and then, with r²SCAN, the best at each charge that the defect held. A relaxation stops, often at its first step in the second functional, once it is predicted to gain under 4 meV more in the first or 8 meV in the second, and that gain is counted. One that runs out of steps may have up to 50 meV left. The size correction (after Kumagai and Oba) uses a static permittivity of 8.7 to 10.1 by axis. Of three sites it is on the one that is lowest at a charge of +2, by 1.11 and 1.93 eV in PBEsol. Its other charges were started only there, and on another site its levels may differ. Of the nine sites that O has, only three were calculated.", "VASP then ran DD-RSH-CAM on three of the defect's structures and on the perfect cell, with the atoms held. Those are the states that were stable in r²SCAN or might become so, and the hybrid hasn't tested any other charge. The valence-band top is the perfect cell's highest level, moved by r²SCAN's step from its k-point to the true top, and the gap of 7.5 eV is DD-RSH-CAM's by our DFT code. DD-RSH-CAM's share of exact exchange falls from 100% at short range to 34% at long range, which is the inverse of the crystal's electronic permittivity, and is half way between at 0.4 Å.", "As the Fermi level rises through the gap, the defect's charge goes from +2 to +1, then 0. (+2/+1) lies 4.79 eV above the valence-band top and 2.68 eV below the conduction-band bottom. (+1/0) lies 4.98 eV above the valence-band top and 2.49 eV below the conduction-band bottom. No negative state was found to be stable in the gap.", "Counting from the valence-band top, the study from r²SCAN's energies, in HSE06's gap of 5.4 eV, has (+2/+1) at 3.30 eV; (+1/0) at 3.62 eV. That puts (+2/+1) 2.12 eV and (+1/0) 1.79 eV below HSE06's conduction-band bottom.", "At a charge of +2, its nearest Al (at first 1.74 Å away) moves about 0.9 Å outwards. At a charge of +1, with one unpaired electron and 45% of the atoms' spin on one Al and one Ba, its nearest Al (at first 1.74 Å away) moves about 0.05 Å outwards. At a charge of 0, its nearest Al (at first 1.74 Å away) moves about 0.1 Å inwards.", "No run was made at a negative charge, since the search stops where PBEsol shows no level of the defect's own for more electrons, so such a state isn't ruled out.", "The charge +1 is stable by only 0.10 eV, which is within this method's error, so it may not be stable at all. In our tests on nine oxides of Zn, Cd or main-group metals, DD-RSH-CAM's gap was always wider than the measured one, by 0.7 eV on average. So this gap may be too wide, and levels may lie nearer one edge or both than is given."]}, "run_times": {"this_property": ["Our DFT code, r²SCAN DFPT permittivity and Born charges with their ground state (32 atoms, 24 k-points, further k-points of its own for the field's response): 42 s on 16 vCPUs (AMD EPYC).", "Our DFT code, RPA@r²SCAN dielectric matrix at one q-point with its ground state (32 atoms, 2 k-points, 2,121 empty bands, 100 eV screening cutoff): 2.3 min on 16 vCPUs (AMD EPYC).", "Our DFT code, DD-RSH-CAM single point (32 atoms, 12 k-points): 2.2 min on 16 vCPUs (AMD EPYC).", "Our DFT code, DD-RSH-CAM's screened stand-in single point with band energies (32 atoms, 12 k-points, bands at 1 k-point): 3.2 min on 16 vCPUs (AMD EPYC).", "Our DFT code, r²SCAN single point (32 atoms, 24 k-points): 9 s on 16 vCPUs (AMD EPYC).", "Our DFT code, HSE06 single point with band energies (32 atoms, 12 k-points, bands at 1 k-point): 2.8 min on 16 vCPUs (AMD EPYC).", "Our DFT code, r²SCAN single point with band energies (32 atoms, 48 k-points, bands at 4 k-points): 15 s on 16 vCPUs (AMD EPYC).", "Our DFT code, r²SCAN DFPT Γ-point phonons, permittivity and Born charges with their ground state (32 atoms, 24 k-points, further k-points of its own for the field's response): 89 s on 16 vCPUs (AMD EPYC).", "pydefect, finite-size charge corrections, 10 runs: 2 to 3 s each on 4 vCPUs, summing to 24 s.", "Its runs, timed or not, include those on the perfect crystal, and the semilocal search for the defect's structures."]}}